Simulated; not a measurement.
{"formula": "Hf2CuIn", "space_group": "P4/mmm", "property": "orbital make-up of the electronic states", "method": {"name": "r²SCAN, with Löwdin's projections of the states", "program": "our DFT code", "known_error": "In our tests on 61 crystals, our DFT code and VASP agreed within 0.05 eV on a centre and 1 point on a share nine times in ten, but another choice of orbitals often changes a share by 10 to 60% of itself, and typically moves a centre by 0.1 eV, or by 0.3 for an early metal's d and 0.7 for a metal's p."}, "notes": ["Our DFT code projects the states on free atoms' orbitals, made orthogonal by Löwdin's method, and our own script averages over energy, so counts and shares are approximate.", "A shell's centre is the mean energy of the middle 80% of its filled states, over all its element's atoms, and its marks are the means around their 10% and 90% points. Its count includes its share of the bonds, so a formally empty shell has one too.", "Energies are from the Fermi level, and states are counted down to −12 eV, or −17 for Hf 5d, In 5s and In 5p. A shell may have gaps between its marks, so its centre is a mean and needn't be a level. Weight in a distant band can pull a mark far out, and the centre too.", "Densities of states are of both spins, and are converged to about 5%, except beside narrow peaks and in dips. Those at the Fermi level are averaged over about 0.1 eV, so beside a steep edge they take in its tail.", "The rest of the states lies in shells that aren't named, such as most elements' outer s, or in no orbital, as between the atoms. Most metals' empty p shells aren't projected on, so their neighbours' counts and shares take in part of that weight.", "These states are calculated without spin–orbit coupling, which would split Hf 5d and In 5p."], "structure": {"cell": {"a": 3.091, "c": 7.923}, "sites": [["Hf", "2g", 0, 0, 0.2203], ["Cu", "1c", 0.5, 0.5, 0], ["In", "1d", 0.5, 0.5, 0.5]], "relaxed_in": "r²SCAN", "starting_structure": "a calculated one from the Alexandria database"}, "values": {"filled_shells": {"Hf 5d": {"electrons_per_atom": 3.2, "centre_eV": -2.02, "lower_mark_eV": -4.9, "upper_mark_eV": -0.3}, "Cu 3d": {"electrons_per_atom": 9.6, "centre_eV": -3.57, "lower_mark_eV": -4.2, "upper_mark_eV": -2.5}, "In 5s": {"electrons_per_atom": 1.0, "centre_eV": -6.42, "lower_mark_eV": -9.1, "upper_mark_eV": -3.0}, "In 5p": {"electrons_per_atom": 2.3, "centre_eV": -3.22, "lower_mark_eV": -7.2, "upper_mark_eV": -0.9}}, "states_at_the_fermi_level_per_eV_per_atom": 0.61, "mean_states_per_eV_per_atom_in_ranges_from_the_fermi_level": {"−1.5 to 0 eV": 0.7, "−0.3 to 0 eV": 0.57, "0 to 0.3 eV": 0.74, "0 to 1.5 eV": 0.6}, "shares_at_the_fermi_level_percent": {"Hf 5d": 81, "In 5p": 6, "Cu 3d": 5, "the rest": 9}, "states_at_the_fermi_level_per_eV_per_atom_of_its_element": {"Hf 5d": 0.98, "Cu 3d": 0.11, "In 5s": 0.007, "In 5p": 0.13}}, "ground_state": {"method": "r²SCAN", "program": "our DFT code", "energy_above_hull_meV_per_atom": 101, "magnetic_order": "none"}, "notes_on_the_results": {"notes": ["Within 1.5 eV of the Fermi level the density of states, per eV and atom and averaged over about 0.1 eV, is highest (1.06) at −0.55 eV. It stays above half of that from −1.18 to +0.83 eV. Within 1.5 eV of the Fermi level it is lowest (0.35) at +1.30 eV."]}, "run_times": {"this_property": ["Our DFT code, r²SCAN single point with density of states (4 atoms, 720 k-points, 3,969-point k-mesh for the density of states): 23 s on 4 vCPUs (Intel Xeon)."]}}